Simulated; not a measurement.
{"material": "amorphous SiO₂/largely crystalline HfO₂ with an oxide layer of 75% Ce and 25% Ga", "family": "dipole layers between amorphous silica and largely crystalline hafnia", "design": {"dopant": "Ce", "codopant": "Ga", "share": 25}, "added_cations_1e14_per_cm2": {"Ce": 5.44, "Ga": 1.81}, "method": "Learned potentials made this structure. NEP89 quenched the two films, and PET-MAD relaxed them, and then, with every mass set to 25 u, melted the middle of the stack at 5000 K, held it at 3200 K for 4.5 ps, cooled it to 1400 K in 9 ps and then to 100 K, and relaxed it. r²SCAN at 500 eV (PAW, Γ point, dipole correction) then relaxed it for up to 12 steps, towards 0.12 eV/Å. Atoms tagged 0 stayed where the potentials put them, and those tagged 2 moved as one body. The undoped stacks' and crystalline oxides' values were calculated beforehand in the DFT code, with the same PAW files. A threshold shift is the vacuum step of a blank, which is the same stack with a layer of HfO₂, less this stack's.", "check_against_measurements": "This method missed its check: for six elements, differences between mean shifts were 0.32 V off, where 0.25 was allowed and predicting no change gives 0.44. That supports a large change's direction, and not its size. The other quantities are unchecked. No measured shift was compared for Ce. No measured shift was compared for Ga.", "limits": "There is no silicon channel, gate metal or fixed charge, and the layer was put at the interface by hand. The potentials have no explicit long-range electrostatics. PET-MAD's energies favour large dipoles more than r²SCAN's do, so it probably exaggerates differences between layers. The slab's free faces can set its gap. The melt's height is fixed by an assumed volume for each oxide, which the added thickness mostly repeats.", "note": "This is one small glass. Its step scatters from glass to glass by 0.6 to 1.2 V, depending on the layer, so only the mean of many is a prediction. A state's shares are as the DFT code divides it among the atoms, and another division would give other shares.", "zero_of_the_shifts": "The blank only adds HfO₂ to HfO₂, which should shift nothing, yet its vacuum step lies 0.26 ± 0.05 V from that of the stack with no layer, for an unknown cause. So the zero of these shifts is unsure by about that much, and those from the blank were mostly more negative than the measured ones.", "threshold_shift_of_all_cells_V": {"mean": -0.463, "standard_error": 0.065, "cells": 123, "mean_from_the_stack_with_no_layer": -0.201}, "r2SCAN": {"vacuum_step_hafnia_less_silica_eV": 0.624, "slab_gap_eV": 0.889, "highest_filled_state_shares": {"O": 0.96, "Si": 0.0, "Hf": 0.04, "Ce": 0.0, "Ga": 0.0}, "lowest_empty_state_shares": {"O": 0.03, "Si": 0.0, "Hf": 0.0, "Ce": 0.97, "Ga": 0.0}, "threshold_shift_V": -1.54, "largest_force_left_eV_per_angstrom": 0.062, "dopants": {"Ce": {"effective_coordination_number": 5.76, "oxygen_bond_angstrom": 2.283, "share_of_its_oxygens_on_Si": 0.25, "share_of_its_oxygens_on_Hf": 0.79}, "Ga": {"effective_coordination_number": 4.38, "oxygen_bond_angstrom": 1.876, "share_of_its_oxygens_on_Si": 0.33, "share_of_its_oxygens_on_Hf": 0.78}}, "Si_O_Si_bridges": 41, "oxygens_on_one_Si": 13, "O_O_bonds": 0}, "structure_from_the_learned_potentials": {"cell_angstrom": [10.5, 10.5, 30.0], "elements": "O O O O O O O O O O Si O O Si O Si O Si Si Si O O Si O Si Si O O O O O O O O O Si Si Si Si O O O O Si Si Si Si O O O O O O Si O Si Si Si O Si Si O O O Si O O O O O O O O O Hf O O Hf O O O O Hf Hf O Hf Hf O O O O O O O Hf Hf Hf O O O Hf O O O O Hf O O O O O Hf Hf O O O O Hf O O O Hf Hf O O Hf Hf O O O Hf O Hf O O Hf Hf O Hf O Hf O O O Ce O O O Ce Ce Ga Ce O O O O Ce O O O O O Ce O Ga O O", "tags": "11111101011001100110110011000111111010000000110010101101010001010100000021221212222211112112111112211221111222121222221121212211222221111121221111111111111111111111111", "positions_angstrom": [[1.912, 7.51, 14.702], [2.438, 8.011, 11.538], [9.125, 10.176, 10.986], [1.217, 0.012, 10.691], [0.623, 4.781, 10.745], [6.77, 6.675, 16.077], [4.453, 9.65, 7.086], [7.776, 2.058, 12.355], [8.537, 1.467, 6.638], [9.06, 6.185, 11.453], [3.776, 7.706, 10.766], [7.376, 3.233, 5.325], [0.946, 4.693, 7.326], [3.17, 3.61, 13.069], [5.886, 0.127, 10.909], [6.876, 3.673, 9.248], [5.668, 2.308, 6.85], [6.011, 9.543, 12.119], [1.192, 3.245, 10.796], [7.638, 4.477, 6.366], [6.621, 4.805, 10.451], [6.919, 2.129, 9.635], [7.037, 1.801, 6.11], [3.736, 7.984, 9.145], [8.967, 9.504, 12.455], [10.332, 10.268, 9.903], [4.227, 7.091, 6.738], [0.634, 2.072, 6.918], [2.06, 8.692, 7.22], [8.987, 10.293, 13.878], [4.13, 6.044, 10.735], [5.021, 8.358, 11.579], [1.746, 2.691, 16.801], [0.01, 2.31, 11.447], [2.065, 5.708, 18.258], [10.15, 5.696, 7.35], [7.674, 5.529, 15.38], [1.544, 3.213, 7.656], [5.978, 0.838, 9.497], [6.539, 0.26, 5.733], [0.088, 8.867, 9.052], [5.784, 6.479, 8.715], [7.687, 3.846, 7.864], [4.573, 2.698, 7.976], [9.237, 5.631, 12.984], [5.309, 5.487, 9.854], [0.469, 8.68, 7.47], [9.09, 5.178, 6.225], [2.654, 5.134, 13.405], [5.279, 3.87, 8.89], [7.474, 8.818, 12.343], [10.352, 9.984, 6.694], [2.574, 3.213, 11.594], [9.011, 2.885, 11.807], [9.738, 0.863, 8.825], [1.578, 5.943, 14.302], [5.798, 6.813, 7.108], [9.618, 5.183, 10.326], [4.536, 1.378, 8.931], [9.944, 0.983, 7.224], [3.575, 8.362, 7.556], [9.306, 4.02, 12.924], [6.461, 5.6, 6.279], [4.786, 3.474, 13.001], [6.073, 9.755, 6.949], [5.776, 10.323, 13.524], [9.519, 5.755, 8.843], [6.605, 8.215, 6.797], [3.15, 3.108, 7.315], [6.627, 10.364, 8.365], [1.504, 2.949, 9.243], [10.481, 7.232, 6.953], [4.634, 1.421, 22.858], [9.05, 5.585, 16.293], [1.132, 8.142, 24.248], [1.129, 9.396, 22.664], [9.798, 1.488, 21.104], [6.38, 5.558, 23.147], [4.776, 6.893, 19.674], [1.134, 6.671, 22.86], [6.38, 4.183, 24.618], [8.128, 9.398, 22.665], [9.881, 5.56, 23.148], [4.633, 2.891, 24.249], [8.927, 8.112, 15.249], [8.217, 5.737, 20.02], [0.212, 9.004, 14.872], [5.378, 4.742, 18.303], [8.131, 6.674, 22.857], [7.188, 3.992, 15.373], [2.053, 7.895, 20.231], [1.134, 4.145, 22.668], [6.479, 0.677, 21.074], [2.93, 5.432, 21.04], [9.025, 7.487, 17.289], [1.211, 6.067, 20.121], [9.648, 0.725, 17.68], [2.883, 1.743, 24.675], [2.881, 4.184, 24.626], [4.491, 9.832, 19.506], [2.041, 1.141, 15.404], [9.877, 1.745, 24.675], [2.883, 6.995, 24.675], [7.452, 6.984, 18.616], [7.046, 1.168, 15.762], [5.418, 6.982, 17.647], [7.951, 6.023, 13.849], [6.381, 9.435, 24.623], [8.132, 1.426, 22.849], [4.632, 6.673, 22.856], [8.629, 9.499, 17.386], [9.879, 0.308, 23.148], [4.726, 1.358, 20.2], [6.38, 6.992, 24.674], [9.881, 6.994, 24.674], [4.637, 9.398, 22.663], [4.628, 4.146, 22.666], [2.881, 0.309, 23.148], [9.275, 2.6, 16.972], [3.409, 0.208, 16.306], [1.13, 1.421, 22.864], [4.75, 4.695, 20.305], [4.633, 8.142, 24.247], [4.942, 2.947, 15.998], [2.882, 9.436, 24.616], [8.131, 2.892, 24.244], [2.297, 7.115, 16.821], [0.685, 3.977, 19.544], [8.131, 4.15, 22.662], [6.386, 1.742, 24.672], [8.13, 8.143, 24.249], [9.88, 4.186, 24.619], [6.384, 0.306, 23.147], [6.488, 5.544, 21.05], [0.669, 0.939, 18.846], [3.882, 8.355, 20.615], [7.911, 2.134, 20.692], [0.499, 8.1, 16.794], [1.131, 2.894, 24.252], [4.058, 6.023, 16.431], [2.882, 5.556, 23.152], [9.876, 9.436, 24.62], [9.908, 5.871, 21.097], [5.898, 9.002, 16.932], [7.234, 9.524, 15.334], [10.001, 6.33, 18.674], [3.505, 3.046, 19.715], [10.339, 8.618, 12.688], [3.534, 3.936, 17.086], [0.038, 4.229, 17.48], [4.498, 10.062, 17.603], [1.29, 2.125, 20.488], [2.937, 0.688, 21.06], [0.286, 0.232, 15.981], [8.016, 1.326, 18.866], [8.278, 3.908, 19.356], [6.811, 2.729, 17.532], [5.21, 1.346, 18.2], [1.666, 10.198, 13.833], [2.608, 2.57, 14.148], [3.663, 8.241, 17.647], [6.001, 3.01, 20.357], [6.264, 2.332, 14.043], [1.498, 5.265, 15.786], [1.514, 9.45, 12.15], [0.13, 6.07, 13.624], [8.749, 3.75, 10.346]]}, "structure_after_r2SCAN": {"cell_angstrom": [10.5, 10.5, 30.0], "elements": "O O O O O O O O O O Si O O Si O Si O Si Si Si O O Si O Si Si O O O O O O O O O Si Si Si Si O O O O Si Si Si Si O O O O O O Si O Si Si Si O Si Si O O O Si O O O O O O O O O Hf O O Hf O O O O Hf Hf O Hf Hf O O O O O O O Hf Hf Hf O O O Hf O O O O Hf O O O O O Hf Hf O O O O Hf O O O Hf Hf O O Hf Hf O O O Hf O Hf O O Hf Hf O Hf O Hf O O O Ce O O O Ce Ce Ga Ce O O O O Ce O O O O O Ce O Ga O O", "tags": "11111101011001100110110011000111111010000000110010101101010001010100000021221212222211112112111112211221111222121222221121212211222221111121221111111111111111111111111", "positions_angstrom": [[1.86, 7.431, 14.634], [2.378, 7.941, 11.499], [9.09, 10.171, 10.948], [1.206, 0.001, 10.681], [0.583, 4.731, 10.754], [6.624, 6.588, 15.928], [4.453, 9.65, 7.086], [7.699, 2.027, 12.317], [8.537, 1.467, 6.638], [9.004, 6.156, 11.412], [3.727, 7.652, 10.747], [7.376, 3.233, 5.325], [0.946, 4.693, 7.326], [3.12, 3.552, 13.033], [5.84, 0.094, 10.886], [6.876, 3.673, 9.248], [5.668, 2.308, 6.85], [5.966, 9.483, 12.066], [1.132, 3.188, 10.789], [7.638, 4.477, 6.366], [6.606, 4.806, 10.454], [6.916, 2.124, 9.623], [7.037, 1.801, 6.11], [3.736, 7.984, 9.145], [8.912, 9.453, 12.39], [10.321, 10.265, 9.898], [4.227, 7.091, 6.738], [0.634, 2.072, 6.918], [2.06, 8.692, 7.22], [8.909, 10.213, 13.821], [4.068, 5.992, 10.679], [4.976, 8.295, 11.554], [1.615, 2.611, 16.705], [-0.066, 2.251, 11.4], [1.998, 5.568, 18.135], [10.15, 5.696, 7.35], [7.553, 5.444, 15.278], [1.544, 3.213, 7.656], [5.978, 0.838, 9.497], [6.539, 0.26, 5.733], [0.088, 8.867, 9.052], [5.784, 6.479, 8.715], [7.687, 3.846, 7.864], [4.573, 2.698, 7.976], [9.157, 5.582, 12.933], [5.299, 5.481, 9.846], [0.469, 8.68, 7.47], [9.09, 5.178, 6.225], [2.563, 5.067, 13.328], [5.279, 3.87, 8.89], [7.43, 8.761, 12.233], [10.352, 9.984, 6.694], [2.5, 3.095, 11.595], [8.941, 2.835, 11.774], [9.738, 0.863, 8.825], [1.494, 5.878, 14.229], [5.798, 6.813, 7.108], [9.591, 5.148, 10.312], [4.536, 1.378, 8.931], [9.944, 0.983, 7.224], [3.575, 8.362, 7.556], [9.276, 3.972, 12.875], [6.461, 5.6, 6.279], [4.73, 3.454, 12.918], [6.073, 9.755, 6.949], [5.71, 10.227, 13.48], [9.519, 5.755, 8.843], [6.605, 8.215, 6.797], [3.15, 3.108, 7.315], [6.627, 10.364, 8.365], [1.504, 2.949, 9.243], [10.481, 7.232, 6.953], [4.534, 1.282, 22.708], [8.916, 5.49, 16.194], [1.032, 8.003, 24.097], [1.03, 9.257, 22.514], [9.699, 1.36, 20.954], [6.281, 5.418, 22.997], [4.678, 6.756, 19.529], [1.034, 6.531, 22.71], [6.28, 4.044, 24.467], [8.028, 9.259, 22.514], [9.782, 5.42, 22.997], [4.534, 2.751, 24.099], [8.843, 8.003, 15.151], [8.109, 5.63, 19.895], [0.127, 8.912, 14.798], [5.263, 4.601, 18.142], [8.031, 6.534, 22.707], [7.067, 3.909, 15.294], [1.957, 7.764, 20.04], [1.035, 4.005, 22.517], [6.394, 0.56, 20.933], [2.841, 5.314, 20.894], [8.957, 7.378, 17.19], [1.11, 5.932, 20.006], [9.529, 0.623, 17.574], [2.784, 1.604, 24.525], [2.781, 4.044, 24.476], [4.418, 9.671, 19.428], [1.937, 1.053, 15.34], [9.777, 1.605, 24.524], [2.784, 6.855, 24.525], [7.354, 6.854, 18.462], [6.977, 1.063, 15.7], [5.329, 6.886, 17.53], [7.827, 5.926, 13.744], [6.281, 9.295, 24.472], [8.032, 1.287, 22.699], [4.532, 6.533, 22.706], [8.525, 9.38, 17.276], [9.779, 0.169, 22.998], [4.627, 1.213, 20.092], [6.28, 6.852, 24.524], [9.782, 6.855, 24.523], [4.538, 9.258, 22.512], [4.529, 4.006, 22.516], [2.781, 0.169, 22.997], [9.149, 2.482, 16.849], [3.308, 0.129, 16.233], [1.031, 1.282, 22.714], [4.65, 4.561, 20.158], [4.533, 8.003, 24.097], [4.882, 2.788, 15.89], [2.782, 9.296, 24.466], [8.032, 2.753, 24.093], [2.193, 7.023, 16.756], [0.601, 3.868, 19.402], [8.032, 4.011, 22.511], [6.286, 1.602, 24.522], [8.031, 8.003, 24.098], [9.78, 4.046, 24.468], [6.284, 0.166, 22.996], [6.387, 5.395, 20.896], [0.55, 0.83, 18.708], [3.771, 8.187, 20.512], [7.816, 2.017, 20.609], [0.408, 8.011, 16.699], [1.032, 2.754, 24.101], [3.945, 5.938, 16.302], [2.783, 5.416, 23.002], [9.777, 9.296, 24.47], [9.805, 5.727, 20.952], [5.815, 8.894, 16.863], [7.144, 9.419, 15.266], [9.93, 6.214, 18.549], [3.415, 2.91, 19.587], [10.279, 8.559, 12.6], [3.414, 3.869, 16.917], [-0.087, 4.103, 17.376], [4.399, 9.946, 17.524], [1.204, 2.007, 20.375], [2.829, 0.556, 20.911], [0.188, 0.131, 15.892], [7.914, 1.221, 18.761], [8.192, 3.818, 19.189], [6.709, 2.635, 17.504], [5.118, 1.194, 18.096], [1.595, 10.133, 13.775], [2.605, 2.525, 14.154], [3.57, 8.15, 17.531], [5.923, 2.875, 20.149], [6.138, 2.253, 14.033], [1.39, 5.174, 15.694], [1.46, 9.382, 12.104], [0.034, 6.051, 13.581], [8.702, 3.726, 10.305]]}, "run_times": ["melt and quench of 2 cells with the learned potential PET-MAD, 64 runs (167 atoms): 2,063 to 5,001 s each on 4 vCPUs (AMD EPYC, Intel Xeon).", "r²SCAN relaxation, 128 runs (167 atoms): 434 to 13,799 s each on 16 vCPUs (AMD EPYC, Intel Xeon).", "HSE06 single point, 4 runs (167 atoms): 563 to 1,136 s each on 16 vCPUs (AMD EPYC, Intel Xeon)."]}